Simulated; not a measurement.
{"formula": "Bi3As", "space_group": "R3m", "property": "optical response and colour of a metal", "method": {"name": "r²SCAN+rVV10", "program": "dft", "known_error": "In our tests on 21 metals, its reflectance near 633 nm missed the measured one by 4 percentage points in the median, but by 19 to 28 in copper, TiN and AuAl₂, and in an earlier test by 38 in VN."}, "notes": ["The spectrum is that of independent particles, without local fields or spin–orbit coupling. The free electrons' damping isn't calculated, but taken as 0.1 eV. The transitions between bands are smeared by 0.1 eV, and their lifetimes, which would smooth peaks and dips, are left out.", "A reflectance is a flat surface's at normal incidence, and the colour is that of its mirror reflection in daylight. They and ε are means over polarisations. The film is free-standing and has that mean ε, and the sunlight is AM1.5G. The sphere is far smaller than the wavelength, and a value for a range is a mean over photon energy.", "Local fields would change ε most for light polarised perpendicular to its layers.", "The lowest plasmon is taken as the first energy at which ε₁ rises through zero with an ε₂ under 2, or under 5 if that zero is sharp. The strongest peak of energy loss can lie far higher. Over 8 eV ε₁ often grazes zero, so the plasmon can be many eV wide, and another zero could have counted. Its energy hasn't been tested against measurement."], "caution": "The crystal's structure or ground state is in some doubt; see the notes after the results.", "values": {"unscreened_plasma_energy_of_free_electrons_eV": 1.83, "least_unscreened_plasma_energy_over_polarisations_eV": 1.73, "polarisation_of_plasmon_and_onset": "none, as they are those of the mean ε", "lowest_plasmon_eV": 14.86, "interband_onset_eV": null, "reflectance_percent": {"450 nm": 77, "550 nm": 75, "633 nm": 70, "650 nm": 69}, "permittivity_at_633_nm": {"ε1": -6.0, "ε2": 48}, "interband_ε2": {"0.5 eV": 90, "0.75 eV": 64, "1 eV": 55, "1.25 eV": 59, "1.5 eV": 55, "2 eV": 48, "3 eV": 12, "5 eV": 3.6}, "plasmonic_quality_−ε1/ε2_at_633_nm": 0.13, "colour_CIELAB": {"L*": 89, "a*": -2, "b*": -2, "C*": 3}, "sunlight_absorbed_by_an_opaque_piece_percent": 30, "daylight_through_a_10_nm_film_percent": 8, "width_of_hyperbolic_range_eV": 0.0, "absorption_of_a_small_sphere_in_water_um2_per_um3": {"400 to 700 nm": 7.2, "700 to 1350 nm": 2.2}, "mean_interband_ε2_from_800_to_2500_nm": 62}, "structure": {"cell": {"a": 4.342, "c": 23.261}, "sites": [["Bi", "3a", 0, 0, 0], ["Bi", "3a", 0, 0, 0.2251], ["Bi", "3a", 0, 0, 0.4853], ["As", "3a", 0, 0, 0.7253]], "relaxed_in": "r²SCAN+rVV10", "starting_structure": "a guess, made by putting other elements into another crystal's structure, and relaxing or resizing it with learned potentials"}, "ground_state": {"method": "r²SCAN+rVV10", "program": "dft", "energy_above_hull_meV_per_atom": 38, "magnetic_order": "none"}, "notes_on_the_results": {"notes": ["The free electrons' plasma energy is 1.83 eV (1.9 across c and 1.7 along c). The mean ε₁ first rises through zero at 0.13 eV, but with an ε₂ of 111 that is too damped to count as a plasmon. The lowest zero that is sharp, or has little loss, is the plasmon at 14.86 eV. By axis, the lowest plasmons are: none under 8 eV (a zero at 0.12 eV is too damped) across c and 6.95 eV (a zero at 0.16 eV is too damped) along c.", "Up to 8 eV, the mean ε₂ of the transitions between bands has local peaks of 90 at 0.5 eV, 4.3 at 6.0 eV and 3.8 at 7.5 eV. It is already over 1 at 0.3 eV, the lowest energy that is looked at, so no onset is given. A clear window, in which it stays under 1 just above the plasmon, is looked for only where the plasmon lies under 5 eV.", "At 633 nm, by axis, ε is −18 + 45i across c and 18 + 53i along c. Depending on the polarisation, it reflects 73% across c and 65% along c, a contrast of 8 points.", "The absorption of a small sphere of it in water has no strong, clear peak between 0.5 and 5 eV, but rises to 149 μm² per μm³ by 5 eV. The sphere's plasmon needs ε₁ near −3.5 and a small ε₂.", "From 1.38 eV to 2.13 eV, ε₁ is negative for one polarisation and positive for another, and that is the widest of several such stretches. But to count as hyperbolic it has to be larger in size than ε₂ in both, and no such range is 0.05 eV wide. Within that stretch it comes nearest at 1.93 eV, where ε is −17 + 46i across c and 19 + 51i along c.", "The remaining notes are on the crystal's structure and ground state.", "Learned potentials relaxed some other structures of this formula and put them higher, and DFT didn't calculate them, so one may still be lower."]}, "run_times": {"this_property": ["r²SCAN+rVV10 single point with independent-particle optics (4 atoms, 500 k-points, 66 bands, k·p interpolation between the k-points): 46 s on 4 vCPUs (AMD EPYC)."]}}